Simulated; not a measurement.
{"formula": "Sc2Pd5Au", "space_group": "Pbam", "property": "Mössbauer parameters", "of": {"nucleus": "197Au"}, "method": {"name": "r²SCAN", "program": "dft", "known_error": "Those of linear gold(I) were 11 to 38% too small, and those of square-planar gold(III) up to 1.9 mm/s off, most of all where the measured one is near zero."}, "notes": ["Spin–orbit coupling is left out, which can move the gradients at and beside Au. In our tests it moved some heavy elements' by next to nothing, and Bi's in Bi₂Se₃ by over half.", "The line was fitted to shifts from −1.47 to +2.45 mm/s, so one outside that range may be further off."], "structure": {"cell": {"a": 5.633, "b": 11.26, "c": 4.023}, "sites": [["Sc", "4g", 0.2344, 0.1299, 0], ["Pd", "2b", 0, 0, 0.5], ["Pd", "4g", 0.2427, 0.3759, 0], ["Pd", "4h", 0.0123, 0.7501, 0.5], ["Au", "2d", 0, 0.5, 0.5]], "relaxed_in": "r²SCAN", "starting_structure": "a calculated one from the Alexandria database"}, "values": {"sites": {"Au": {"isomer_shift_mm_per_s": null, "quadrupole_splitting_mm_per_s": -1.66, "Vzz_1e21_V_per_m2": -15.7, "asymmetry": 0.02, "Vzz_axis": "at 46° to its shortest bond (to Pd)"}}}, "ground_state": {"method": "r²SCAN", "program": "dft", "energy_above_hull_meV_per_atom": 0, "magnetic_order": "none"}, "notes_on_the_results": {"notes": ["The parameters are for atoms at rest. Velocities are for the γ ray of 77.3 keV. The splitting has the sign of eQVzz, for the ground level's tabulated quadrupole moment Q of +547 mb (Stone, IAEA, INDC(NDS)-0833, 2021).", "At Au the isomer shift comes out as +3.11 mm/s.", "By Löwdin's projections in the DFT code, Au's d orbitals hold 9.64 electrons, and dxy + dx²−y² − (dxz + dyz)/2 − dz² is −0.02, with z along the axis of Vzz. These counts move charge from anions to cations, so they compare only between sites with like neighbours, and to about 0.03 electron. A positive imbalance makes Vzz more positive, but uneven p orbitals, which aren't counted, often outweigh it.", "The isomer shift is against a source in Pt, from the density at the nucleus by a straight line that is fitted to the measured shifts of 12 sites. It misses those by nearly a fifth of their range, so the shift isn't given as a value."]}, "run_times": {"this_property": ["r²SCAN single point with electric field gradients (16 atoms, 704 k-points): 3.1 min on 4 vCPUs (Intel Xeon).", "r²SCAN single point with electric field gradients on a coarser k-mesh as a check (16 atoms, 378 k-points): 84 s on 4 vCPUs (Intel Xeon).", "r²SCAN single point (16 atoms, 378 k-points): 28 s on 16 vCPUs (AMD EPYC).", "Together these used 25 vCPU-minutes."]}}